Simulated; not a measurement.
{"reaction": "HfH4 + HF → HfH3F + H2", "what": "Exchange of H in hafnium tetrahydride with HF, in the gas", "about": "Each species is calculated as one uncharged molecule in vacuum, in its lowest form found, whatever its form in a real solid, liquid or vapour. Molecules are chosen to fill series, and some have never been made.", "series": ["Exchange of H in MH4 with HF, in the gas", "Exchange of X in HfX4 with HF, in the gas", "Exchange of H in HfH4 with a co-reactant, in the gas"], "method": {"program": "The DFT code, in Gaussian basis sets, with all electrons and scalar relativity (X2C).", "structures": "Shapes, conformers and spins were searched with the learned potential OrbMol-v2. The lowest few of each spin were then relaxed in PBE0-D3(BJ), which also gave the harmonic vibrations. That used x2c-TZVPPall on C and H, and the energies' basis on other atoms.", "energies": "Single points on those structures, each with a search for lower electronic states, in x2c-TZVPPall (quadruple zeta from K on) with added diffuse functions, and with no counterpoise correction. Open shells are unrestricted, and so is a singlet where that lowers it. Each species has the spin that is lowest in ωB97M-V, which is the main method. ωB97M(2) is a double hybrid.", "CCSD(T)": "On restricted Hartree–Fock orbitals, in x2c-TZVPPall, plus MP2's change on going to x2c-QZVPPall with added diffuse functions. Hf to Hg instead have cc-pwCVTZ-PP and cc-pwCVQZ-PP, with core potentials. The valence is correlated, with any shells just under it, and the rest is frozen. It isn't extrapolated to a complete basis.", "thermal_terms": "An ideal gas at 1 bar, of rigid rotors with PBE0-D3(BJ)'s unscaled harmonic vibrations. The entropy of modes under about 100 cm⁻¹ is damped by Grimme's formula. Only one conformer counts, so entropies and free energies of floppy molecules are rough. All the methods share these terms, and the spin–orbit shift.", "charges_and_bond_orders": "Intrinsic charges and spin populations come from the DFT code's own form of intrinsic atomic orbitals, and bond orders are Wiberg–Mayer indices in similar orbitals.", "spin_orbit_coupling": "Its shift is that of self-consistent two-component PBE0, in a triple-zeta basis with spin–orbit core potentials on heavy atoms. A light degenerate radical has its first-order lowering instead, and a free F, Cl or Br atom has its hydride's shift plus that lowering (an atom's from the DFT code's built-in PBE atom)."}, "check_against_measurements": "On 30 measured exchange enthalpies (nearly all the mean, per ligand, of replacing all of a centre's halides, methyls or hydrides with HF or water), ωB97M-V is off by a mean of 5 kJ/mol (11%), and passes the marks that were set beforehand. Its changes between like molecules are 19% off, and 58 of the 58 clear ones have the right sign. The other methods' mean errors are PBE0-D3(BJ) 15% on 32, r²SCAN-D4 10% on 32, ωB97M(2) 9.7%, CCSD(T) 7.6%. Cases that the two ωB97M functionals were probably fitted to don't count for those.", "check_of_the_search": "Of 139 random reactions that were searched again, with 2.5 times the effort and other random starts, 0 of 263 species and 2 of 32 saddles came out over 4 kJ/mol lower. The largest fall in a barrier was 41 kJ/mol (13%). The reaction enthalpies moved by a mean of 0.1 kJ/mol (0.04%). That leaves out 1 whose repeat hadn't ended.", "products_less_reactants": {"enthalpy_at_298_K_kJ_per_mol": {"ωB97M-V": -244.0, "PBE0-D3(BJ)": -239.0, "r²SCAN-D4": -257.5, "ωB97M(2)": -248.8, "CCSD(T)": -253.3}, "agreement": "The 5 values agree on its sign. They span 19 kJ/mol, or 8% of ωB97M-V's.", "its_parts_kJ_per_mol": {"ωB97M-V electronic energy": -238.9, "spin–orbit shift": 0.5, "PBE0-D3(BJ) zero-point energy": -6.5, "heating to 298 K": 1.0}, "PBE0-D3(BJ)_entropy_at_298_K_J_per_mol_K": -9, "ωB97M-V_Gibbs_energy_at_1_bar_kJ_per_mol": {"298 K": -241, "500 K": -240, "700 K": -239}, "D3(BJ)_dispersion's_part_of_PBE0's_value_kJ_per_mol": -0.2}, "barrier": {"path": "One step, in the reactant's spin, in which one molecule of the co-reactant binds to the centre, and passes a hydrogen to the leaving ligand's donor atom. No other mechanism was searched, and one may be faster. Any complex of the two reactants isn't calculated here. Where a Lewis acid meets a base such as NH3 or H2O, the barrier from their complex can be higher by 100 kJ/mol or more.", "no_result": "The learned potential OrbMol-v2 found a saddle point, but neither PBE0-D3(BJ) nor ωB97M-V gave one from it that joins these reactants and products. That doesn't show that there is none."}, "species": [{"species": "HfH4", "name": "hafnium tetrahydride", "formula": "H4Hf", "spin": "singlet", "starts_relaxed": {"by the learned potential": 16, "by DFT, until clearly higher": 3}, "in_PBE0-D3(BJ)": {"bonds_to_the_centre": [{"ligand": "H", "count": 4, "distances_Å": {"Hf–H": 1.832}, "bond_order": 0.89, "relaxed_force_constant_N_per_m": 176, "ligand's_intrinsic_charge_e": -0.34}], "angles_degrees": {"H–Hf–H": [109, 110]}, "centre's_charge_e": {"intrinsic": 1.37, "Bader": 2.27}, "dipole_moment_D": 0.01, "highest_filled_level_eV": -8.49, "orbital_gap_eV": 6.45, "zero_point_energy_kJ_per_mol": 59.6, "entropy_at_298_K_J_per_mol_K": 239, "strongest_harmonic_infrared_bands_[cm⁻¹,km/mol]": [[553, 553], [1724, 1518]], "atoms_Å": "Hf 0.000 0.000 0.000; H 0.444 -1.777 0.048; H 0.053 0.595 -1.732; H 1.189 0.958 1.012; H -1.690 0.227 0.670"}}, {"species": "HF", "name": "hydrogen fluoride", "formula": "HF", "smiles": "F", "spin": "singlet"}, {"species": "HfH3F", "name": "fluorotrihydridohafnium", "formula": "H3FHf", "spin": "singlet", "starts_relaxed": {"by the learned potential": 16, "by DFT, until clearly higher": 3}, "in_PBE0-D3(BJ)": {"bonds_to_the_centre": [{"ligand": "H", "count": 3, "distances_Å": {"Hf–H": 1.834}, "bond_order": 0.87, "relaxed_force_constant_N_per_m": 177, "ligand's_intrinsic_charge_e": -0.35}, {"ligand": "F", "count": 1, "distances_Å": {"Hf–F": 1.866}, "bond_order": 0.95, "relaxed_force_constant_N_per_m": 449, "ligand's_intrinsic_charge_e": -0.45}], "angles_degrees": {"F–Hf–H": [108], "H–Hf–H": [111]}, "centre's_charge_e": {"intrinsic": 1.5, "Bader": 2.39}, "dipole_moment_D": 0.56, "highest_filled_level_eV": -8.56, "orbital_gap_eV": 6.64, "zero_point_energy_kJ_per_mol": 51.5, "entropy_at_298_K_J_per_mol_K": 273, "strongest_harmonic_infrared_bands_[cm⁻¹,km/mol]": [[406, 107], [547, 106], [657, 111], [708, 264], [1731, 922]], "atoms_Å": "Hf 0.000 0.000 0.000; H 1.316 -1.013 -0.779; H 0.529 1.752 0.129; H -0.430 -0.666 1.655; F -1.520 -0.075 -1.079"}}, {"species": "H2", "name": "hydrogen", "formula": "H2", "smiles": "[H][H]", "spin": "singlet"}], "run_times": ["search over shapes, conformers and spins, with the learned potential OrbMol-v2, 4 runs (2 to 5 atoms): 10 to 24 s each on 4 vCPUs (AMD EPYC).", "PBE0-D3(BJ) relaxations and vibrations, in the DFT code, 4 runs (2 to 5 atoms): 3 to 148 s each on 4 vCPUs (AMD EPYC).", "single points in four functionals, with PBE0's charges and bond orders, in the DFT code, 4 runs (2 to 5 atoms): 9 to 59 s each on 4 vCPUs (AMD EPYC).", "PBE0 single points without and with spin–orbit coupling, in the DFT code, 4 runs (2 to 5 atoms): 3 to 8 s each on 4 vCPUs (AMD EPYC).", "CCSD(T) in a triple-zeta basis, and MP2 in a quadruple-zeta one, in the DFT code, 2 runs (5 atoms): 12 s each on 8 vCPUs (AMD EPYC).", "CCSD(T) in a triple-zeta basis, and MP2 in a quadruple-zeta one, in the DFT code, 2 runs (2 atoms): 3 s each on 4 vCPUs (AMD EPYC).", "search for the saddle point, with the learned potential OrbMol-v2 (7 atoms): 85 s on 4 vCPUs (AMD EPYC).", "PBE0-D3(BJ) saddle search and vibrations, in the DFT code (7 atoms): 240 s on 4 vCPUs (AMD EPYC).", "ωB97M-V saddle search, relaxations and vibrations, in the DFT code (7 atoms): 1,113 s on 4 vCPUs (AMD EPYC)."]}